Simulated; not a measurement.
{"formula": "Al2S3", "space_group": "C2/m", "property": "orbital make-up of the electronic states", "method": {"name": "r²SCAN, with Löwdin's projections of the states", "program": "our DFT code", "known_error": "In our tests on 61 crystals, our DFT code and VASP agreed within 0.05 eV on a centre and 1 point on a share nine times in ten, but another choice of orbitals often changes a share by 10 to 60% of itself, and typically moves a centre by 0.1 eV, or by 0.3 for an early metal's d and 0.7 for a metal's p."}, "notes": ["Our DFT code projects the states on free atoms' orbitals, made orthogonal by Löwdin's method, and our own script averages over energy, so counts and shares are approximate.", "A shell's centre is the mean energy of the middle 80% of its filled states, over all its element's atoms, and its marks are the means around their 10% and 90% points. Its count includes its share of the bonds, so a formally empty shell has one too.", "Energies are from the valence-band top, and states are counted down to −17 eV. A shell may have gaps between its marks, so its centre is a mean and needn't be a level. Weight in a distant band can pull a mark far out, and the centre too.", "The shares of the highest filled and the lowest empty state are means over any states that are degenerate with them. Those within 0.3 eV can differ, since a flatter band nearby can outweigh that state.", "The remaining notes are on the crystal's structure and ground state.", "The gap in r²SCAN is typically 20 to 30% too narrow, by our tests."], "caution": "Some of these results are doubtful; see the notes after them.", "values": {"filled_shells": {"Al 3p": {"electrons_per_atom": 1.6, "centre_eV": null, "lower_mark_eV": null, "upper_mark_eV": -2.2}, "S 3p": {"electrons_per_atom": 4.8, "centre_eV": -2.83, "lower_mark_eV": -5.7, "upper_mark_eV": -0.8}}, "shares_within_0.3_eV_of_the_valence_band_top_percent": {"S 3p": 96, "Al 3p": 2, "the rest": 2}, "shares_within_0.3_eV_of_the_conduction_band_bottom_percent": {"Al 3p": 33, "S 3p": 14, "the rest": 53}, "shares_of_the_highest_filled_state_percent": {"S 3p": 96, "Al 3p": 1, "the rest": 2}, "shares_of_the_lowest_empty_state_percent": {"Al 3p": 35, "S 3p": 13, "the rest": 53}}, "structure": {"cell": {"a": 15.358, "b": 3.607, "c": 6.984, "beta": 102.96}, "sites": [["Al", "4i", 0.0874, 0, 0.2994], ["Al", "4i", 0.3389, 0, 0.1828], ["S", "4i", 0.1727, 0, 0.0652], ["S", "4i", 0.1734, 0, 0.6054], ["S", "4i", 0.4998, 0, 0.754]], "relaxed_in": "r²SCAN", "starting_structure": "a calculated one from the Open Quantum Materials Database"}, "ground_state": {"method": "r²SCAN", "program": "our DFT code", "energy_above_hull_meV_per_atom": 28, "magnetic_order": "none"}, "notes_on_the_results": {"notes": ["Part of Al 3p lies far down, among the s bands, which pull its lower mark down to −13.3 eV, and can pull its centre too, which comes out at −6.68 eV, so neither is given as a value.", "The rest of the states lies in shells that aren't named, such as most elements' outer s, or in no orbital, as between the atoms. At the conduction-band bottom it is so large that the named shells are a poor description.", "The remaining notes are on the crystal's structure and ground state.", "The crystal lies 28 meV per atom above another structure of this formula, one from the Materials Project in space group I4_1/amd."]}, "run_times": {"this_property": ["Our DFT code, r²SCAN single point with density of states (10 atoms, 196 k-points, 2,048-point k-mesh for the density of states): 26 s on 16 vCPUs (Intel Xeon)."]}}